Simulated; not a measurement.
{"material": "amorphous SiO₂/largely crystalline HfO₂ with an oxide layer of 50% Dy and 50% La", "family": "dipole layers between amorphous silica and largely crystalline hafnia", "design": {"dopant": "La", "codopant": "Dy", "share": 50}, "added_cations_1e14_per_cm2": {"Dy": 3.63, "La": 3.63}, "method": "Learned potentials made this structure. NEP89 quenched the two films, and PET-MAD relaxed them, and then, with every mass set to 25 u, melted the middle of the stack at 5000 K, held it at 3200 K for 4.5 ps, cooled it to 1400 K in 9 ps and then to 100 K, and relaxed it. r²SCAN in our DFT code at 500 eV (PAW, Γ point, dipole correction) then relaxed it for up to 12 steps, towards 0.12 eV/Å. Atoms tagged 0 stayed where the potentials put them, and those tagged 2 moved as one body. The undoped stacks' and crystalline oxides' values were calculated beforehand in our DFT code, with the same PAW files. A threshold shift is the vacuum step of a blank, which is the same stack with a layer of HfO₂, less this stack's. The learned potential is poor for open 4f shells, so it melted Y in place of Dy, and only the DFT relaxation tells the two apart. There Dy is trivalent, with its 4f electrons held in the core, so their levels are left out of the gap.", "check_against_measurements": "This method missed its check: for six elements, differences between mean shifts were 0.32 V off, where 0.25 was allowed and predicting no change gives 0.44. That supports a large change's direction, and not its size. The other quantities are unchecked. Measured with Dy alone, in other stacks: about −0.25 V from a 1 nm cap, of which an unknown share reached the interface (Van Elshocht et al., Journal of Vacuum Science and Technology B 27, 209, 2009).", "limits": "There is no silicon channel, gate metal or fixed charge, and the layer was put at the interface by hand. The potentials have no explicit long-range electrostatics. PET-MAD's energies favour large dipoles more than r²SCAN's do, so it probably exaggerates differences between layers. The slab's free faces can set its gap. The melt's height is fixed by an assumed volume for each oxide, which the added thickness mostly repeats.", "note": "This is one small glass. Its step scatters from glass to glass by 0.6 to 1.2 V, depending on the layer, so only the mean of many is a prediction. A state's shares are as our DFT code divides it among the atoms, and another division would give other shares.", "caution": "Some of these results are doubtful; see the notes after them.", "zero_of_the_shifts": "The blank only adds HfO₂ to HfO₂, which should shift nothing, yet its vacuum step lies 0.26 ± 0.05 V from that of the stack with no layer, for an unknown cause. So the zero of these shifts is unsure by about that much, and those from the blank were mostly more negative than the measured ones.", "threshold_shift_of_all_cells_V": {"mean": -0.479, "standard_error": 0.073, "cells": 128, "mean_from_the_stack_with_no_layer": -0.215}, "r2SCAN": {"vacuum_step_hafnia_less_silica_eV": -1.022, "slab_gap_eV": 4.258, "highest_filled_state_shares": {"O": 0.93, "Si": 0.01, "Hf": 0.03, "Dy": 0.01, "La": 0.02}, "lowest_empty_state_shares": {"O": 0.4, "Si": 0.0, "Hf": 0.6, "Dy": 0.0, "La": 0.0}, "threshold_shift_V": -0.528, "largest_force_left_eV_per_angstrom": 0.101, "dopants": {"Dy": {"effective_coordination_number": 5.45, "oxygen_bond_angstrom": 2.278, "share_of_its_oxygens_on_Si": 0.5, "share_of_its_oxygens_on_Hf": 0.5}, "La": {"effective_coordination_number": 5.23, "oxygen_bond_angstrom": 2.451, "share_of_its_oxygens_on_Si": 0.65, "share_of_its_oxygens_on_Hf": 0.4}}, "Si_O_Si_bridges": 38, "oxygens_on_one_Si": 20, "O_O_bonds": 0}, "structure_from_the_learned_potentials": {"cell_angstrom": [10.5, 10.5, 29.0], "elements": "O O Si O O O O O O O Si O O O Si Si O O Si Si O O Si Si O O Si O Si Si O Si Si Si Si Si O Si Si O Si O Si O O O O O Si O O O O O O Si O O O O O O O Si O O Si O O O O O Hf O O Hf O O O O O Hf Hf Hf O Hf O O O O Hf O O O Hf O O Hf Hf O O O O O O O Hf O O O Hf Hf Hf O O O O O O O O Hf O O O Hf Hf Hf O Hf O Hf O O Hf O O O O Hf Hf Hf O O O O O O Dy O La La O Dy Dy La O O Dy O La O O O", "tags": "01011101001011010000100101111100011100000000010100001111011111011111100021121221221111222221221111221121121221112112212122112112122221121122122111111111111111111111", "positions_angstrom": [[8.918, 8.432, 8.247], [3.276, 10.294, 12.299], [9.775, 1.052, 7.013], [7.712, 10.085, 9.854], [0.218, 5.126, 10.283], [5.306, 0.479, 10.77], [4.837, 8.443, 7.845], [7.729, 5.003, 13.982], [6.283, 1.078, 8.461], [0.777, 1.049, 6.426], [7.57, 8.507, 16.361], [5.702, 6.305, 5.416], [0.706, 0.45, 11.043], [4.934, 6.642, 9.844], [7.134, 6.383, 6.289], [2.17, 6.084, 13.284], [3.78, 4.45, 5.161], [2.109, 9.531, 5.301], [1.842, 8.138, 6.142], [5.511, 2.351, 7.815], [3.755, 7.511, 18.612], [2.535, 3.349, 7.115], [4.111, 5.93, 5.812], [9.388, 4.188, 10.258], [6.579, 3.515, 7.592], [3.353, 5.31, 14.091], [0.338, 1.49, 9.912], [6.233, 6.13, 12.107], [7.764, 5.744, 12.602], [8.491, 8.683, 9.797], [4.159, 5.885, 7.436], [8.142, 3.76, 7.314], [2.794, 3.078, 8.684], [10.405, 3.891, 16.959], [1.712, 4.765, 10.842], [7.398, 1.705, 12.545], [8.94, 2.442, 6.714], [2.239, 0.499, 5.999], [9.228, 8.556, 6.656], [8.087, 7.658, 5.887], [5.133, 6.892, 8.279], [8.111, 5.044, 6.289], [3.501, 2.99, 5.85], [4.367, 2.756, 8.884], [4.866, 2.257, 6.341], [9.999, 2.717, 10.62], [2.849, 6.98, 5.493], [8.459, 4.796, 11.439], [3.508, 9.333, 8.174], [3.264, 0.193, 7.28], [6.653, 6.576, 7.831], [2.259, 8.384, 7.711], [5.993, 8.648, 16.058], [2.224, 6.118, 11.62], [1.813, 3.586, 11.962], [4.296, 9.807, 11.165], [0.204, 7.961, 6.199], [2.606, 4.441, 9.545], [7.332, 1.985, 10.894], [7.327, 7.633, 10.279], [0.687, 5.589, 13.799], [9.607, 4.717, 18.128], [8.663, 4.085, 8.825], [6.706, 0.795, 10.0], [3.39, 9.482, 9.803], [9.636, 3.621, 15.61], [5.93, 7.228, 10.979], [1.756, 2.0, 9.254], [8.648, 2.354, 13.334], [9.102, 10.183, 6.404], [2.8, 1.732, 5.068], [9.939, 0.973, 8.633], [10.339, 7.878, 23.505], [5.075, 5.058, 20.263], [8.496, 8.963, 15.085], [6.838, 2.631, 23.508], [1.607, 7.852, 19.892], [1.591, 3.924, 23.88], [3.338, 1.155, 22.118], [6.52, 7.405, 18.877], [10.337, 9.13, 21.922], [3.338, 2.629, 23.506], [1.593, 1.105, 18.61], [10.34, 8.902, 19.709], [1.604, 10.344, 20.268], [8.445, 6.416, 18.602], [8.589, 1.485, 23.932], [3.338, 6.406, 22.12], [6.84, 6.405, 22.119], [8.587, 9.174, 23.88], [8.589, 5.293, 22.407], [8.681, 7.802, 20.06], [10.339, 6.408, 22.116], [1.587, 1.483, 23.93], [8.516, 0.888, 18.268], [8.06, 9.347, 17.699], [3.229, 10.401, 18.197], [10.267, 3.696, 19.845], [3.339, 7.879, 23.507], [5.088, 1.483, 23.931], [0.104, 2.512, 17.874], [9.621, 8.7, 10.959], [10.338, 1.157, 22.119], [8.543, 2.49, 19.663], [6.892, 4.827, 18.273], [5.089, 6.733, 23.932], [5.169, 6.018, 18.354], [6.838, 9.129, 21.923], [10.338, 3.88, 21.925], [1.998, 2.682, 14.567], [6.988, 9.18, 19.782], [8.738, 9.087, 13.051], [6.84, 7.878, 23.507], [1.512, 2.494, 20.091], [7.424, 1.821, 16.936], [5.084, 3.924, 23.88], [8.585, 3.925, 23.882], [3.326, 5.005, 18.294], [6.839, 1.156, 22.12], [5.107, 2.644, 19.462], [8.591, 6.733, 23.932], [5.088, 0.043, 22.407], [8.586, 5.027, 20.33], [1.432, 5.05, 20.066], [3.338, 3.879, 21.922], [3.272, 3.635, 19.743], [6.836, 3.625, 19.86], [1.587, 0.044, 22.404], [4.771, 2.534, 15.775], [5.088, 5.294, 22.407], [5.088, 9.173, 23.88], [8.587, 0.044, 22.407], [6.838, 3.878, 21.924], [10.358, 7.298, 18.176], [3.283, 9.104, 19.767], [1.586, 9.174, 23.878], [4.888, 5.7, 16.387], [8.726, 10.312, 20.25], [3.338, 9.128, 21.922], [10.338, 2.629, 23.508], [1.823, 6.52, 18.345], [1.588, 5.294, 22.407], [1.587, 6.733, 23.932], [10.465, 10.396, 18.232], [2.986, 2.488, 17.958], [5.072, 9.756, 20.346], [1.196, 4.853, 16.808], [6.02, 2.268, 13.219], [3.215, 4.028, 16.088], [5.125, 8.484, 11.644], [4.117, 7.526, 15.273], [3.598, 2.226, 13.125], [8.157, 6.977, 16.629], [5.031, 1.316, 17.647], [0.108, 3.395, 13.611], [0.032, 7.35, 15.387], [8.503, 7.153, 12.881], [0.111, 9.167, 13.556], [1.301, 9.057, 11.815], [6.651, 0.476, 18.921], [7.048, 3.342, 15.253], [2.318, 7.675, 13.606], [7.507, 0.078, 12.672], [2.074, 7.374, 16.499]]}, "structure_after_r2SCAN": {"cell_angstrom": [10.5, 10.5, 29.0], "elements": "O O Si O O O O O O O Si O O O Si Si O O Si Si O O Si Si O O Si O Si Si O Si Si Si Si Si O Si Si O Si O Si O O O O O Si O O O O O O Si O O O O O O O Si O O Si O O O O O Hf O O Hf O O O O O Hf Hf Hf O Hf O O O O Hf O O O Hf O O Hf Hf O O O O O O O Hf O O O Hf Hf Hf O O O O O O O O Hf O O O Hf Hf Hf O Hf O Hf O O Hf O O O O Hf Hf Hf O O O O O O Dy O La La O Dy Dy La O O Dy O La O O O", "tags": "01011101001011010000100101111100011100000000010100001111011111011111100021121221221111222221221111221121121221112112212122112112122221121122122111111111111111111111", "positions_angstrom": [[8.918, 8.432, 8.247], [3.249, 10.186, 12.3], [9.775, 1.052, 7.013], [7.634, 10.024, 9.832], [0.221, 5.109, 10.202], [5.242, 0.459, 10.752], [4.837, 8.443, 7.845], [7.773, 4.945, 13.957], [6.283, 1.078, 8.461], [0.777, 1.049, 6.426], [7.37, 8.297, 16.216], [5.702, 6.305, 5.416], [0.707, 0.456, 11.051], [4.938, 6.601, 9.837], [7.134, 6.383, 6.289], [2.022, 6.016, 13.202], [3.78, 4.45, 5.161], [2.109, 9.531, 5.301], [1.842, 8.138, 6.142], [5.511, 2.351, 7.815], [3.582, 7.236, 18.382], [2.535, 3.349, 7.115], [4.111, 5.93, 5.812], [9.399, 4.176, 10.241], [6.579, 3.515, 7.592], [3.191, 5.258, 14.026], [0.339, 1.486, 9.913], [6.258, 6.083, 12.095], [7.794, 5.706, 12.589], [8.466, 8.659, 9.784], [4.159, 5.885, 7.436], [8.142, 3.76, 7.314], [2.794, 3.078, 8.684], [10.265, 3.652, 16.764], [1.714, 4.764, 10.77], [7.314, 1.65, 12.485], [8.94, 2.442, 6.714], [2.239, 0.499, 5.999], [9.228, 8.556, 6.656], [8.087, 7.658, 5.887], [5.133, 6.892, 8.279], [8.111, 5.044, 6.289], [3.501, 2.99, 5.85], [4.367, 2.756, 8.884], [4.866, 2.257, 6.341], [9.991, 2.705, 10.633], [2.849, 6.98, 5.493], [8.484, 4.759, 11.431], [3.508, 9.333, 8.174], [3.264, 0.193, 7.28], [6.653, 6.576, 7.831], [2.259, 8.384, 7.711], [5.797, 8.552, 15.979], [2.182, 6.125, 11.555], [1.816, 3.572, 11.86], [4.277, 9.747, 11.151], [0.204, 7.961, 6.199], [2.62, 4.476, 9.478], [7.303, 1.95, 10.846], [7.345, 7.57, 10.271], [0.543, 5.465, 13.64], [9.415, 4.439, 17.915], [8.663, 4.085, 8.825], [6.657, 0.753, 9.991], [3.371, 9.447, 9.795], [9.52, 3.415, 15.407], [5.942, 7.177, 10.966], [1.75, 2.01, 9.254], [8.574, 2.244, 13.258], [9.102, 10.183, 6.404], [2.8, 1.732, 5.068], [9.939, 0.973, 8.633], [10.148, 7.549, 23.267], [4.914, 4.735, 20.043], [8.293, 8.823, 14.975], [6.648, 2.301, 23.27], [1.413, 7.579, 19.672], [1.401, 3.594, 23.641], [3.148, 0.826, 21.88], [6.335, 7.122, 18.68], [10.146, 8.8, 21.684], [3.148, 2.3, 23.268], [1.419, 0.819, 18.362], [10.133, 8.619, 19.47], [1.421, 10.055, 20.018], [8.256, 6.14, 18.401], [8.398, 1.155, 23.694], [3.148, 6.077, 21.882], [6.649, 6.076, 21.881], [8.397, 8.844, 23.642], [8.398, 4.964, 22.169], [8.49, 7.509, 19.864], [10.149, 6.078, 21.878], [1.397, 1.153, 23.692], [8.323, 0.618, 18.046], [7.919, 9.048, 17.577], [3.055, 10.115, 17.939], [10.097, 3.394, 19.618], [3.148, 7.55, 23.269], [4.898, 1.154, 23.693], [-0.025, 2.273, 17.659], [9.595, 8.71, 10.94], [10.148, 0.827, 21.881], [8.373, 2.193, 19.436], [6.713, 4.524, 18.029], [4.899, 6.404, 23.694], [4.997, 5.734, 18.184], [6.647, 8.799, 21.685], [10.147, 3.551, 21.687], [1.879, 2.556, 14.424], [6.793, 8.905, 19.557], [8.65, 9.076, 12.984], [6.65, 7.549, 23.268], [1.345, 2.184, 19.867], [7.257, 1.594, 16.727], [4.894, 3.595, 23.642], [8.395, 3.596, 23.644], [3.153, 4.736, 18.107], [6.648, 0.827, 21.882], [4.929, 2.344, 19.21], [8.4, 6.403, 23.694], [4.898, -0.286, 22.169], [8.381, 4.724, 20.096], [1.237, 4.746, 19.844], [3.148, 3.55, 21.684], [3.093, 3.32, 19.509], [6.667, 3.314, 19.619], [1.397, -0.286, 22.166], [4.606, 2.337, 15.545], [4.898, 4.964, 22.169], [4.897, 8.844, 23.642], [8.397, -0.285, 22.169], [6.648, 3.549, 21.686], [10.147, 7.014, 17.965], [3.096, 8.828, 19.523], [1.396, 8.844, 23.64], [4.756, 5.463, 16.217], [8.535, 10.024, 20.024], [3.148, 8.798, 21.684], [10.148, 2.3, 23.27], [1.629, 6.238, 18.162], [1.397, 4.964, 22.169], [1.397, 6.404, 23.694], [10.278, 10.141, 17.994], [2.821, 2.214, 17.721], [4.877, 9.482, 20.105], [1.04, 4.63, 16.644], [5.956, 2.283, 13.122], [3.064, 3.838, 15.926], [5.148, 8.448, 11.608], [3.899, 7.384, 15.268], [3.556, 2.097, 13.048], [7.92, 6.751, 16.429], [4.851, 1.037, 17.383], [0.025, 3.26, 13.424], [-0.21, 7.149, 15.237], [8.56, 7.104, 12.851], [-0.015, 9.257, 13.532], [1.234, 9.037, 11.845], [6.46, 0.203, 18.674], [6.917, 3.294, 15.196], [2.095, 7.602, 13.583], [7.355, 0.019, 12.614], [1.835, 7.16, 16.369]]}, "notes_on_the_results": {"known_limit": "Where our DFT code holds a lanthanide's 4f shell in the core, it uses pslibrary's PAW files with an added f projector. That projector was set by agreement with VASP, so a repeat in VASP isn't wholly independent. "}, "run_times": ["melt and quench of 2 cells with the learned potential PET-MAD, 64 runs (164 atoms): 2,774 to 5,912 s each on 4 vCPUs (AMD EPYC, Intel Xeon).", "r²SCAN relaxation in our DFT code, 128 runs (164 atoms): 111 to 2,070 s each on 16 vCPUs (AMD EPYC, Intel Xeon).", "HSE06 single point in our DFT code, 4 runs (164 atoms): 469 to 1,177 s each on 16 vCPUs (AMD EPYC, Intel Xeon)."]}